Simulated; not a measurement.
{"formula": "La6MgGa2", "space_group": "Immm", "property": "relaxed structure and formation energy", "method": {"name": "r²SCAN", "program": "dft", "known_error": "On alloys and other crystals with few anions or none in our tests, it missed measured formation enthalpies by 0.05 eV per atom and volumes by 1.5% on average. Its competing phases and elements may have used any of our builds. Put on one zero, their energies agreed within 0.13 meV per atom in nine of ten, but about one magnetic run in fifty ended in another state."}, "notes": ["A learned potential took the relaxation's first steps, and DFT finished it. No distortion of lower symmetry was looked for, except any that an order of spins or orbitals brings, so the crystal may be unstable against one.", "The hull is built from a list of measured and predicted phases of these elements, in the same method. Most of those were relaxed by a learned potential and then loosely by DFT, which in a few left the potential's cell as it was.", "The states at the Fermi level are averaged over about 0.1 eV.", "A label such as La1 counts that element's sites, in the structure's order.", "The formation energy is relative to double hcp La, hcp Mg and α-Ga.", "Our list of phases has no other structure of this formula, so none was compared."], "caution": "Some of these results are doubtful; see the notes after them.", "values": {"formation_energy_eV_per_atom": -0.316, "energy_above_hull_meV_per_atom": 47, "cohesive_energy_eV_per_atom": 3.76, "band_gap_eV": 0.0, "states_at_fermi_level_per_eV_per_atom": 1.1, "unenhanced_sommerfeld_coefficient_mJ_per_K2_per_mol_of_atoms": 2.59, "density_g_per_cm3": 5.56, "volume_Å3_per_atom": 33.1, "magnetic_order": "ferromagnetic", "kind_of_order_is_decided_in_this_method": false, "net_moment_μB_per_formula_unit": 0.61, "dimensions_of_bonding": 3, "is_polar": false, "nearest_neighbours_Å": {"Ga–Ga": 2.6, "La–Ga": 3.09, "La–Mg": 3.38}, "neighbours": {"La1": "3 Ga (1 at 3.09 and 2 at 3.26 Å), 1 Mg at 3.66 Å and 10 La at 3.82 to 4.13 Å", "La2": "2 Ga at 3.09 and 3.47 Å, 2 Mg at 3.42 and 3.51 Å and 8 La at 3.82 to 3.94 Å", "La3": "3 Ga (2 at 3.21 and 1 at 3.37 Å), 2 Mg at 3.38 and 4.13 Å and 9 La at 3.61 to 4.03 Å", "Mg1": "8 La (4 at 3.38 and 4 at 3.42 Å)", "Mg2": "12 La (4 at 3.51, 4 at 3.66 and 4 at 4.13 Å) [icosahedron]", "Ga1": "8 La (2 at 3.09, 4 at 3.26 and 2 at 3.37 Å) and 1 Ga at 3.26 Å", "Ga2": "1 Ga at 2.60 Å and 8 La (2 at 3.09, 4 at 3.21 and 2 at 3.47 Å)"}, "shortest_distances_of_other_pairs_Å": {"Mg–Ga": 3.59}, "lowest_mixture_of_other_formulas": [{"formula": "La3Ga", "space_group": "P2_1/c", "share_of_atoms": 0.556, "formation_energy_eV_per_atom": -0.38, "structure_is_from": "our own calculations"}, {"formula": "La5Ga3", "space_group": "P4/ncc", "share_of_atoms": 0.222, "formation_energy_eV_per_atom": -0.557, "structure_is_from": "the Materials Project"}, {"formula": "LaMg", "space_group": "Pm-3m", "share_of_atoms": 0.222, "formation_energy_eV_per_atom": -0.125, "structure_is_from": "the Materials Project"}], "energy_above_that_mixture_meV_per_atom": 47}, "structure": {"cell": {"a": 10.436, "b": 10.347, "c": 11.035}, "sites": [["La", "8l", 0, 0.3005, 0.3258], ["La", "8m", 0.2011, 0, 0.2449], ["La", "8n", 0.1728, 0.2762, 0], ["Mg", "2a", 0, 0, 0], ["Mg", "2c", 0.5, 0.5, 0], ["Ga", "4e", 0.3438, 0, 0], ["Ga", "4j", 0.5, 0, 0.3821]], "relaxed_in": "r²SCAN", "before_relaxation": {"source": "a calculated one from the Alexandria database", "space_group": "Immm", "cell": {"a": 10.24, "b": 10.345, "c": 11.014}, "sites": [["La", "8l", 0, 0.2928, 0.3237], ["La", "8m", 0.2042, 0, 0.2473], ["La", "8n", 0.1783, 0.276, 0], ["Mg", "2a", 0, 0, 0], ["Mg", "2c", 0.5, 0.5, 0], ["Ga", "4e", 0.3545, 0, 0], ["Ga", "4j", 0.5, 0, 0.3806]]}}, "notes_on_the_results": {"notes": ["The magnetic order is undecided, since the lowest states are too close to rank with confidence. DFT often gives a metal weak moments that the real one lacks, so this one's may not be real."]}, "run_times": {"relaxation_and_ground_state": ["The learned potential PET-MAD, first guess at the structure, which DFT may not use (18 atoms): 12 s on 4 vCPUs (AMD EPYC).", "r²SCAN single point, 3 runs (18 atoms): from 32 s (72 k-points, light settings) to 92 s (16 k-points, spin-polarised) on 4 vCPUs (Intel Xeon), summing to 2.6 min.", "r²SCAN single point, 8 runs: from 16 s (18 atoms, 192 k-points) to 2.8 min (36 atoms, 32 k-points, spin-polarised, light settings) on 16 vCPUs, summing to 10 min.", "r²SCAN relaxation (18 atoms, 72 k-points, 8 steps): 29 s on 16 vCPUs (AMD EPYC).", "r²SCAN single point with band energies (18 atoms, 192 k-points, bands at 92 k-points, spin-polarised): 1.7 min on 16 vCPUs (AMD EPYC).", "Together these used 3.5 vCPU-hours."]}}